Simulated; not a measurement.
{"formula": "MgCd2O3", "space_group": "P-3m1", "property": "Seebeck coefficient against doping and temperature", "of": {"carriers": "holes"}, "method": {"name": "Boltzmann equation at a constant relaxation time, on HSE06's bands with spin–orbit coupling, as our own script fitted them to its levels and r²SCAN's", "program": "The DFT code and BoltzTraP2 26.3.1", "known_error": "In our only tests with gaps over 1 eV in r²SCAN, on three oxides and TiCoSb, whose gaps reach 2.2 eV, it fell short of all 14 measured coefficients, typically by a third. Our checks add no k-points between the lines that a note describes, so a value can occasionally be off by several times what they show, above all where many bands cross near an edge, as in a supercell."}, "notes": ["Each mass is that of one parabolic band with as many holes and the same conductivity or Seebeck coefficient.", "The values without an axis are for grains of all orientations side by side.", "While one sign of carrier conducts, the coefficient depends on how the relaxation time changes with energy, and not on its length. The second set of values has scattering in proportion to the density of states, which in doped crystals missed measurements by more, nearly always falling short, and sometimes had the wrong sign.", "Doping only moves the Fermi level in the static crystal's bands, which is crude at 10²¹ per cm³. Phonon drag and polarons are left out, and whether the crystal can be so doped or so heated isn't calculated.", "The remaining notes are on the crystal's structure and ground state.", "The gap of an oxide of Zn, Cd, In or tetravalent Sn in r²SCAN is often half the real one."], "caution": "Some of these results are doubtful; see the notes after them.", "structure": {"cell": {"a": 3.197, "c": 8.001}, "sites": [["Mg", "1a", 0, 0, 0], ["Cd", "2d", "1/3", "2/3", 0.3234], ["O", "1b", 0, 0, 0.5], ["O", "2d", "1/3", "2/3", 0.858]], "relaxed_in": "r²SCAN", "starting_structure": "a calculated one from the Open Quantum Materials Database"}, "values": {"net_doping_per_cm3": [1e+18, 1e+19, 1e+20, 1e+21], "seebeck_coefficient_microvolt_per_K": {"300 K": [778, 579, 382, 188], "600 K": [845, 647, 448, 251], "900 K": [880, 682, 483, 285]}, "seebeck_coefficient_with_scattering_by_density_of_states_microvolt_per_K": {"300 K": [724, 526, 332, 160], "600 K": [815, 616, 419, 225], "900 K": [861, 663, 465, 269]}, "seebeck_coefficient_by_axis_microvolt_per_K": {"a": {"300 K": [781, 583, 385, 191], "600 K": [851, 652, 454, 257], "900 K": [888, 689, 491, 293]}, "c": {"300 K": [774, 576, 378, 185], "600 K": [839, 641, 443, 245], "900 K": [872, 674, 475, 277]}}, "conductivity_over_relaxation_time_1e18_per_ohm_m_s": {"300 K": [0.025, 0.25, 2.5, 25], "600 K": [0.023, 0.23, 2.3, 22], "900 K": [0.02, 0.2, 2.0, 20]}, "conductivity_over_relaxation_time_by_axis_1e18_per_ohm_m_s": {"a": {"300 K": [0.019, 0.19, 1.9, 18], "600 K": [0.017, 0.17, 1.7, 17], "900 K": [0.016, 0.16, 1.6, 16]}, "c": {"300 K": [0.039, 0.39, 3.9, 38], "600 K": [0.034, 0.34, 3.4, 33], "900 K": [0.03, 0.3, 3.0, 29]}}, "fermi_level_below_the_valence_band_top_eV": {"300 K": [-0.16, -0.1, -0.04, 0.03], "600 K": [-0.39, -0.27, -0.15, -0.02], "900 K": [-0.63, -0.45, -0.27, -0.08]}, "conductivity_mass_in_electron_masses": {"300 K": [1.1, 1.1, 1.1, 1.1], "600 K": [1.2, 1.2, 1.2, 1.3], "900 K": [1.4, 1.4, 1.4, 1.4]}, "seebeck_mass_in_electron_masses": {"300 K": [9.0, 9.0, 9.0, 8.7], "600 K": [7.6, 7.6, 7.6, 7.4], "900 K": [6.6, 6.6, 6.6, 6.5]}, "highest_power_factor_over_relaxation_time_1e10_W_per_m_K2_s": {"300 K": 88, "600 K": 140, "900 K": 160}, "doping_at_that_power_factor_per_cm3": {"300 K": 1e+21, "600 K": 1e+21, "900 K": 1e+21}, "seebeck_coefficient_at_that_power_factor_microvolt_per_K": {"300 K": 188, "600 K": 251, "900 K": 285}, "gap_of_these_bands_eV": 2.08}, "ground_state": {"method": "r²SCAN", "program": "dft", "energy_above_hull_meV_per_atom": 52, "magnetic_order": "none"}, "notes_on_the_results": {"notes": ["The bands are r²SCAN's, corrected by a fit to HSE06's own levels at 62 k-points. Near the edges the fit misses a point that is left out of it by about 3 meV, on average.", "The bands have a gap of 2.08 eV, against a gap of 1.24 eV in r²SCAN with spin–orbit coupling.", "Within 0.3 eV of their top, the valence bands have maxima at L (3 valleys), at a point near k = (0.2, 0.2, 0) (6 valleys, 0.01 eV lower), at Γ (one valley, shared by 2 bands, 0.03 eV lower) and at L (3 valleys, 0.16 eV lower). Here k is in the reciprocal axes of the conventional cell. Valleys with a barrier of under 15 meV between them count as one. Where two bands cross, the interpolation can make the crossing look like a valley.", "The sums count the calculated bands' states within 1.2 eV of the band edges, with BoltzTraP2's limit on the Fermi function's argument (fd._FD_XMAX) set to 60. For the second set, our script finds the mean squared velocity at each energy in bins of 0.005 meV, on up to eight randomly shifted k-meshes.", "BoltzTraP2 interpolated the bands from 1,822 k-points that symmetry leaves distinct, and misses further points near the edges by about 1 meV. The crystal's lattice planes lie up to 8.0 Å apart, so each k-point near a band edge was put on a line of 16 across the zone, at right angles to those planes. As a check, the sums were repeated with lines of half as many, and with a Fourier series that is smoother from one line to the next, each time with other random shifts. That changes the given tables of Seebeck coefficients and conductivities by 1% or less, with a coefficient's size taken as at least 86 μV/K and at most 500.", "The highest power factor is sought among the dopings of 10¹⁷ to 10²¹ per cm³ that give the coefficient the carriers' own sign, and leave the Fermi level within 0.5 eV of the gap. At 300, 600 and 900 K it is still rising at one of those limits."]}, "run_times": {"this_property": ["r²SCAN+SOC single point with band energies, 4 runs (6 atoms, 144 k-points): from 9 s (bands at 14 k-points) to 17 s (bands at 69 k-points) on 4 vCPUs (Intel Xeon), summing to 46 s.", "r²SCAN+SOC single point with band energies, 4 runs (6 atoms, 144 k-points): from 6 s (bands at 132 k-points) to 13 s (bands at 133 k-points) on 16 vCPUs (Intel Xeon), summing to 45 s.", "Gaussian-process model of a hybrid's correction to the bands, 3 runs: 2 s each on 4 vCPUs (Intel Xeon), summing to 6 s.", "HSE06+SOC single point with band energies, 2 runs (6 atoms, 72 k-points, light settings): 55 s (bands at 28 k-points) and 62 s (bands at 20 k-points) on 16 vCPUs (Intel Xeon).", "r²SCAN+SOC single point with band energies, 6 runs (6 atoms, 144 k-points): from 8 s (bands at 207 k-points) to 9 s (bands at 206 k-points) on 16 vCPUs (Intel Xeon), summing to 49 s.", "BoltzTraP2, band interpolation and Boltzmann transport, 3 runs (6 atoms, 8 bands): from 36 s to 49 s (both of those: 1,822 irreducible k-points) on 4 vCPUs (AMD EPYC), summing to 2.1 min.", "BoltzTraP2, band interpolation and search for valleys (6 atoms, 8 bands, 587 irreducible k-points): 9 s on 4 vCPUs (AMD EPYC).", "Together these used 69 vCPU-minutes."]}}